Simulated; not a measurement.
{"formula": "Y6NiAl2", "space_group": "P-62m", "property": "magnetic ground state among collinear orders", "method": {"name": "r²SCAN", "program": "dft", "known_error": "On metals with no moment on V to Ni or in an f shell in our tests, it told rightly whether a magnet has a net moment or is an antiferromagnet in 4 of 7, gave moments to 7 of 18 that have no magnetic order, and made weak magnets' moments several times too large. Its competing phases and elements may have used any of our builds. Put on one zero, their energies agreed within 0.13 meV per atom in nine of ten, but about one magnetic run in fifty ended in another state."}, "notes": ["The moments are spins alone, and a site's is that within a sphere whose radius is about 0.4 of its atom's shortest bond.", "A label such as Y1 counts that element's sites, in the structure's order.", "The polarisation is averaged over about 0.1 eV.", "Moments that are too large can reverse the polarisation's sign, as they do in iron.", "In our tests r²SCAN made most magnetic metals' net moments too large, a few by over half. A weak moment can be several times too large, and even a large one may not be real."], "caution": "Some of these results are doubtful; see the notes after them.", "values": {"magnetic_order": "ferromagnetic", "kind_of_order_is_decided_in_this_method": true, "net_moment_μB_per_formula_unit": 3.02, "magnetisation_T": 0.15, "site_moments_μB": {"Y1": 0.27, "Y2": 0.13, "Ni": 0.12, "Al": -0.1}, "spin_polarisation_at_fermi_level_percent": 53, "list_of_orders": [{"order": "parallel spins", "energy_meV_per_magnetic_atom": 0}, {"order": "spins opposed in half of the Y1–Y1 pairs at 3.75 Å", "energy_meV_per_magnetic_atom": 51}, {"order": "another order (0.2 μB on only 1/3 of the Y)", "energy_meV_per_magnetic_atom": 54}, {"order": "spins opposed in all of the Y1–Y1 pairs at 3.75 Å (0.2 μB on only half of the Y)", "energy_meV_per_magnetic_atom": 83}]}, "structure": {"cell": {"a": 8.575, "c": 3.758}, "sites": [["Y", "3f", 0.4061, 0, 0], ["Y", "3g", 0.758, 0, 0.5], ["Ni", "1a", 0, 0, 0], ["Al", "2d", "1/3", "2/3", 0.5]], "relaxed_in": "r²SCAN", "starting_structure": "a calculated one from the Alexandria database"}, "ground_state": {"method": "r²SCAN", "program": "dft", "energy_above_hull_meV_per_atom": 31}, "notes_on_the_results": {"notes": ["By their coarse meshes of k-points, the list's energies can be several meV off.", "This is the lowest state found from eight collinear starts. The list's distances and energies, per magnetic atom, are from rougher runs with fewer k-points, on the structure relaxed from parallel spins. With the two compared states relaxed and with the full k-points, the best other state lies 50 meV per magnetic atom higher. Most of the moment lies outside the spheres of the atoms that count as magnetic, so these energies aren't couplings between those atoms' spins. The list leaves out the state without moments, which lies at +114. The atoms that count as magnetic here are half of the Y."]}}